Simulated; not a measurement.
{"material": "amorphous In₇₄Si₁₈Sn₈ oxide", "nominal_atomic_percent": {"In": 28.14, "O": 61.98, "Si": 6.84, "Sn": 3.04}, "how_its_cells_were_made": "The learned potential PET-MAD-S 1.6 cooled 6 melts of about 100 atoms (starting temperature 3200 to 3800 K) at 71 to 85 K/ps, with its pressure corrected to DFT's, to 45% of their starting temperature, and then to 300 K in a few ps. VASP, in r²SCAN+rVV10 without spin, then relaxed each glass's atoms and volume at 0 K. Springs kept the hot anions from pairing. So fast a quench leaves more disorder than a real glass has, and the composition may really crystallise or unmix.", "cell": "Number 1 of 6. One cell's values scatter about the glass's.", "atoms_in_the_cell": {"In": 28, "O": 62, "Si": 7, "Sn": 3}, "structure": {"method": "A learned potential's quench, last relaxed in r²SCAN+rVV10 by our DFT code.", "cubic_cell_side_angstrom": 10.881, "positions_angstrom": {"In": [[9.47, 2.32, 10.85], [9.22, 5.34, 5.05], [8.75, 8.1, 8.4], [4.44, 5.94, 5.33], [10.78, 2.24, 7.46], [7.46, 0.64, 8.05], [10.36, 4.88, 9.31], [1.36, 4.66, 5.47], [4.81, 4.69, 10.65], [8.64, 10.09, 0.13], [0.37, 7.6, 0.16], [6.63, 4.06, 2.7], [8.92, 10.1, 4.59], [4.83, 2.95, 7.7], [2.78, 10.09, 0.09], [3.84, 9.78, 4.41], [1.19, 8.05, 6.14], [0.18, 4.45, 1.81], [9.69, 2.26, 3.8], [6.82, 5.38, 8.01], [2.75, 7.44, 2.48], [2.49, 5.51, 8.39], [10.64, 7.71, 3.5], [7.96, 6.48, 0.3], [2.3, 2.36, 10.46], [3.8, 1.63, 2.43], [5.63, 8.99, 1.17], [5.82, 1.55, 10.67]], "O": [[6.1, 3.77, 9.24], [3.11, 3.55, 5.32], [3.3, 3.75, 9.12], [0.56, 3.37, 10.75], [7.19, 7.35, 7.15], [0.13, 6.36, 5.29], [4.48, 6.28, 9.1], [10.66, 4.13, 4.05], [2.95, 0.96, 4.3], [5.31, 0.37, 3.31], [6.72, 2.25, 6.76], [5.38, 0.97, 8.64], [1.55, 9.03, 1.51], [4.33, 8.67, 2.71], [9.8, 9.27, 2.39], [8.74, 6.55, 3.49], [4.7, 10.81, 0.58], [4.66, 7.95, 5.45], [4.88, 10.42, 6.15], [3.65, 5.57, 1.33], [7.79, 1.24, 10.16], [9.29, 8.14, 10.63], [2.03, 9.71, 7.37], [5.31, 4.75, 6.71], [6.62, 2.08, 1.83], [4.18, 2.67, 0.52], [4.59, 3.62, 3.03], [3.37, 1.6, 6.91], [3.02, 5.7, 3.78], [7.06, 7.6, 1.91], [7.78, 3.52, 4.39], [2.54, 6.32, 6.5], [9.39, 3.1, 1.89], [7.19, 8.55, 4.38], [7.73, 10.19, 6.43], [6.24, 5.96, 3.92], [10.24, 0.46, 0.56], [0.84, 6.56, 2.08], [8.27, 4.49, 6.66], [9.2, 2.09, 5.98], [6.28, 7.77, 10.29], [10.72, 8.51, 7.83], [6.63, 4.94, 0.86], [2.02, 8.58, 4.26], [10.24, 8.77, 5.23], [7.96, 0.84, 3.75], [8.51, 6.05, 9.06], [9.85, 5.56, 0.45], [1.02, 2.13, 5.75], [10.74, 0.52, 3.81], [2.71, 0.59, 9.38], [7.19, 10.38, 1.61], [1.05, 6.28, 9.61], [2.08, 3.61, 2.34], [7.87, 9.79, 9.1], [9.45, 3.03, 8.88], [0.71, 4.3, 7.55], [10.74, 0.32, 8.25], [3.79, 8.24, 10.76], [2.06, 0.85, 1.38], [1.05, 9.36, 9.9], [4.78, 8.92, 8.35]], "Si": [[3.34, 4.58, 2.6], [4.82, 7.82, 9.57], [0.68, 9.83, 8.39], [2.61, 2.01, 5.51], [6.77, 0.68, 2.66], [7.87, 3.03, 5.98], [7.21, 7.21, 3.46]], "Sn": [[0.41, 10.64, 2.1], [3.83, 10.71, 7.86], [6.22, 8.85, 6.25]]}}, "density": {"method": "The volume that VASP's r²SCAN+rVV10 gave after the learned potential's quench.", "known_error": "It was 4% from the measured density (root mean square) in 45 oxide glasses and dense films.", "g_per_cm3": 6.13}, "thermal_conductivity": {"method": "Calculated by the harmonic theory of Allen and Feldman, in r²SCAN+rVV10 without spin, by our plane-wave PAW DFT code. That relaxed the cell's atoms again at its volume, to 0.003 eV/Å, and found its force constants by perturbation theory, at 500 eV and Γ. They were interpolated to 4×4×4 wavevectors, with the long-ranged forces of the Born charges. A mode's diffusivity sums its couplings to the others by the heat flux, and we gave that sum's delta function a Gaussian's standard deviation of 1.1 meV, which is four spacings of the lower half of the modes. The modes have Bose–Einstein statistics, and the structure is frozen at every temperature. Anharmonicity, the long free paths of sound waves, any electrons' heat and a film's interfaces are left out.", "known_error": "It usually reads low, and it failed its check on films. For about 55 bulk oxide glasses at room temperature, it gave a median 0.8 of the measured value, and 0.65 to 1.1 for eight in ten. About a quarter of those were measured as diffusivities, which we multiplied by our own heat capacities. For 19 oxide and nitride films the median was 0.8 too, but that range was 0.5 to 1.6, and it predicted the changes between one laboratory's films no better than assuming none. In–Zn and In–Ga–Zn oxides read 0.45 to 0.75, and no oxide of Hf or Zr could be checked. Other temperatures are nearly unchecked, and the cold values can be much lower still, as Si₃N₄'s was at 100 K.", "at_300_k_w_per_m_k": 0.692, "along_x_y_and_z_at_300_k_w_per_m_k": [0.673, 0.713, 0.69], "by_temperature_w_per_m_k": {"100 K": 0.404, "150 K": 0.521, "200 K": 0.6, "250 K": 0.654, "300 K": 0.692, "400 K": 0.738, "500 K": 0.764, "600 K": 0.78}}, "dielectric_response": {"method": "Perturbation theory in r²SCAN+rVV10 by our DFT code, on a shifted 2×2×2 mesh, with the ions' part from the harmonic modes at Γ. One soft mode can dominate that part in a cell.", "known_error": "These weren't themselves checked against measurements. In 356 oxide cells both constants were a median 2% above those of a method in VASP, whose static constant erred by about 25% against measured oxides. That one was 1.6 to 1.8 times too high for five of nine films with much La or Zr, and only 0.4 to 0.6 of the four highest measured constants, those of Nb₂O₅, SrTa₂O₆, LaLuO₃ and a bismuth borate.", "electronic_dielectric_constant": 3.97, "static_dielectric_constant": 16.9, "mean_born_charges_e": {"In": 3.28, "O": -2.04, "Si": 3.23, "Sn": 3.94}}, "run_times": ["r²SCAN+rVV10 relaxation, perturbation theory with a field and Allen–Feldman sums in our DFT code (100 atoms): 606 s on 16 vCPUs (AMD EPYC)."]}